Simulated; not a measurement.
{"formula": "CdGa4As4Se", "space_group": "R3m", "property": "Raman spectrum", "method": {"name": "harmonic modes at Γ, from force constants, Born charges and Raman tensors by perturbation theory in r²SCAN, with Placzek's formula for a powder's areas at 532 nm and 300 K, off resonance", "program": "The DFT code, with our own scripts for the modes, their symmetries and their areas", "known_error": "In our tests on 40 insulators, half of 110 measured Raman lines were met within 1.4%, and nine in ten within 7%; the line of largest area was the one that is measured strongest in 8 of 10 crystals (whose spectra we took from memory), and no efficiency was set against a measured one."}, "notes": ["Strongest means of largest area. Widths aren't calculated, and a narrow line may stand taller.", "Only a few kinds of bond are examined in naming a mode's motion, so it may also stretch others.", "Stability away from Γ wasn't calculated."], "caution": "Some of these results are doubtful; see the notes after them.", "structure": {"cell": {"a": 4.042, "c": 50.452}, "sites": [["Cd", "3a", 0, 0, 0], ["Ga", "3a", 0, 0, 0.1964], ["Ga", "3a", 0, 0, 0.4004], ["Ga", "3a", 0, 0, 0.5941], ["Ga", "3a", 0, 0, 0.7984], ["As", "3a", 0, 0, 0.0513], ["As", "3a", 0, 0, 0.2453], ["As", "3a", 0, 0, 0.4493], ["As", "3a", 0, 0, 0.8473], ["Se", "3a", 0, 0, 0.6422]], "relaxed_in": "r²SCAN", "starting_structure": "a calculated one from the Materials Project"}, "values": {"lines_allowed_by_symmetry": 18, "strongest_line_cm-1": 261, "strongest_line_percent_of_area": 35, "strongest_line_efficiency_1e-9_per_cm_per_sr": 3100, "total_efficiency_1e-9_per_cm_per_sr": 8700, "lines": [{"frequency_cm-1": 35, "symmetry": "E", "area_percent_of_strongest": null, "kinetic_energy_and_motion": "Cd 45%, Se 24%, As 16%"}, {"frequency_cm-1": 41, "symmetry": "E", "area_percent_of_strongest": null, "kinetic_energy_and_motion": "As 49%, Ga 48%"}, {"frequency_cm-1": 54, "symmetry": "E", "area_percent_of_strongest": 8, "kinetic_energy_and_motion": "Ga 49%, As 48%"}, {"frequency_cm-1": 62, "symmetry": "E", "area_percent_of_strongest": "<1", "kinetic_energy_and_motion": "Ga 51%, As 49%"}, {"frequency_cm-1": 97, "symmetry": "A1", "area_percent_of_strongest": 2, "kinetic_energy_and_motion": "As 40%, Cd 31%, Ga 26%"}, {"frequency_cm-1": 99, "symmetry": "A1", "area_percent_of_strongest": 2, "kinetic_energy_and_motion": "Ga 46%, As 35%, Se 17%"}, {"frequency_cm-1": 165, "symmetry": "E", "area_percent_of_strongest": 7, "kinetic_energy_and_motion": "Se 65%, Cd 35%"}, {"frequency_cm-1": 167, "symmetry": "A1", "area_percent_of_strongest": 4, "kinetic_energy_and_motion": "Ga 34%, Cd 29%, As 25%"}, {"frequency_cm-1": 181, "symmetry": "A1", "area_percent_of_strongest": "<1", "kinetic_energy_and_motion": "Ga 48%, As 36%"}, {"frequency_cm-1": 224, "symmetry": "A1", "area_percent_of_strongest": 12, "kinetic_energy_and_motion": "As 75%, Cd 19%"}, {"frequency_cm-1": 243, "symmetry": "A1", "area_percent_of_strongest": 1, "kinetic_energy_and_motion": "Ga 52%, As 33%; stretches Ga–As"}, {"frequency_cm-1": 251, "symmetry": "A1", "area_percent_of_strongest": 29, "kinetic_energy_and_motion": "Ga 54%, As 34%; stretches Ga–As"}, {"frequency_cm-1": 251, "symmetry": "E", "area_percent_of_strongest": 31, "kinetic_energy_and_motion": "Ga 51%, As 49%; stretches Ga–As"}, {"frequency_cm-1": 254, "symmetry": "E", "area_percent_of_strongest": 2, "kinetic_energy_and_motion": "As 51%, Ga 49%; stretches Ga–As"}, {"frequency_cm-1": 257, "symmetry": "E", "area_percent_of_strongest": 32, "kinetic_energy_and_motion": "As 50%, Ga 50%; stretches Ga–As"}, {"frequency_cm-1": 261, "symmetry": "E", "area_percent_of_strongest": 100, "kinetic_energy_and_motion": "Ga 51%, As 49%; stretches Ga–As"}, {"frequency_cm-1": 267, "symmetry": "A1", "area_percent_of_strongest": 31, "kinetic_energy_and_motion": "Ga 50%, As 49%; stretches Ga–As"}, {"frequency_cm-1": 272, "symmetry": "A1", "area_percent_of_strongest": 21, "kinetic_energy_and_motion": "Ga 53%, As 35%; stretches Ga–As"}], "optical_modes_by_where_symmetry_allows_them": {"Raman and infrared": "9A1 + 9E"}, "mean_electronic_permittivity": 10.9}, "ground_state": {"method": "r²SCAN", "program": "dft", "energy_above_hull_meV_per_atom": 24, "magnetic_order": "none"}, "notes_on_the_results": {"notes": ["Its lines under 50 cm⁻¹ aren't counted among the strongest, in the shares or in the efficiencies. They lie close to the laser's own line, and their areas go nearly as the inverse square of an unsure frequency. As calculated, and in percent of the strongest line above 50 cm⁻¹, those areas are under 1 at 35 and 2 at 41 cm⁻¹.", "For the three strongest lines above 50 cm⁻¹, the sites with at least 15% of the kinetic energy are: As2 (31%) and Ga3 (29%) in the E line at 261 cm⁻¹; Ga4 (28%), As3 (28%), As2 (16%) and Ga3 (16%) in the E line at 257 cm⁻¹; Ga1 (34%), As4 (26%) and As2 (18%) in the A1 line at 267 cm⁻¹. An element's sites are numbered in the structure's order.", "With a least direct gap of only 0.75 eV in r²SCAN, the Raman strengths are rough, and in our test a gap of 1.2 eV gave ZnO the wrong strongest line. They grow fast as a gap narrows, so any error in the gap shows in them, and a laser of 2.33 eV that is near the real gap, or above it, gives other strengths, by resonance.", "Polar modes are given at their transverse frequencies, with only the Raman area that is scattered within about 15 cm⁻¹ of those. Their longitudinal and oblique waves scatter at other frequencies, up to 280 cm⁻¹, and are left out of the lines, the total and the shares.", "The remaining notes are on the crystal's structure and ground state.", "At its size, the gap in r²SCAN is typically 20 to 40% too narrow, by our tests, and can be under half the real one."]}, "run_times": {"this_property": ["r²SCAN DFPT Γ-point phonons, permittivity and Born charges with their ground state (10 atoms, 196 k-points, further k-points of its own for the field's response): 2.5 min on 16 vCPUs (AMD EPYC).", "r²SCAN DFPT Raman tensors and χ⁽²⁾ with their ground state (10 atoms, 49 k-points, 1,323-point k-mesh for the density and further k-points of its own for the field's response): 13 min on 16 vCPUs (AMD EPYC).", "Together these used 4.2 vCPU-hours."]}}